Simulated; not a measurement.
{"formula": "Y5MgCo2", "space_group": "Immm", "property": "relaxed structure and formation energy", "method": {"name": "r²SCAN", "program": "dft", "known_error": "On magnetic metals in our tests, it missed measured formation enthalpies by 0.08 eV per atom and volumes by 2% on average. Its competing phases and elements may have used any of our builds. Put on one zero, their energies agreed within 0.13 meV per atom in nine of ten, but about one magnetic run in fifty ended in another state."}, "notes": ["A learned potential took the relaxation's first steps, and DFT finished it. No distortion of lower symmetry was looked for, except any that an order of spins or orbitals brings, so the crystal may be unstable against one.", "The hull is built from a list of measured and predicted phases of these elements, in the same method. Most of those were relaxed by a learned potential and then loosely by DFT, which in a few left the potential's cell as it was.", "In our tests the cohesive energies of 22 transition metals missed by 0.4 eV per atom on average, and a compound carries its elements' errors in proportion.", "The states at the Fermi level are averaged over about 0.1 eV.", "A label such as Y1 counts that element's sites, in the structure's order.", "The formation energy is relative to hcp Y (ferromagnetic in r²SCAN, unlike the real metal; the moments lower that metal by about 40 meV per Y atom), hcp Mg and ferromagnetic fcc Co (lower in r²SCAN than its usual form).", "Our list of phases has no other structure of this formula, so none was compared.", "r²SCAN puts the magnetic metals Cr, Fe and Co too low in energy beside many of their compounds, so one that has been made can seem unstable, most of all where that element is among its competing phases. In our tests, the formation energies of CoSb, Co₂P, Zr₂Co, HfCo₂, FeGe, FeSi and Cr₃Si lay about 0.1 to 0.2 eV per atom above measured ones, but those of Pt's alloys with Cr or Fe (CrPt₃, FePt, FePt₃ and Fe₃Pt) lay about as far below."], "caution": "Some of these results are doubtful; see the notes after them.", "values": {"formation_energy_eV_per_atom": 0.055, "energy_above_hull_meV_per_atom": 147, "cohesive_energy_eV_per_atom": 3.92, "band_gap_eV": 0.0, "states_at_fermi_level_per_eV_per_atom": 0.79, "unenhanced_sommerfeld_coefficient_mJ_per_K2_per_mol_of_atoms": 1.85, "density_g_per_cm3": 4.63, "volume_Å3_per_atom": 26.3, "magnetic_order": "antiferromagnetic", "kind_of_order_is_decided_in_this_method": false, "net_moment_μB_per_formula_unit": 0.0, "dimensions_of_bonding": 3, "is_polar": false, "nearest_neighbours_Å": {"Y–Co": 2.71, "Y–Mg": 3.52}, "neighbours": {"Y1": "2 Co at 2.81 Å (180° apart), 8 Y at 3.53 Å and 2 Mg at 3.60 Å", "Y2": "3 Co (2 at 2.71 and 1 at 2.94 Å), 6 Y at 3.44 to 3.60 Å and 2 Mg at 3.52 Å", "Mg": "10 Y (8 at 3.52 and 2 at 3.60 Å)", "Co": "7 Y (4 at 2.71, 1 at 2.81 and 2 at 2.94 Å)"}, "shortest_distances_of_other_pairs_Å": {"Mg–Mg": 3.92, "Co–Co": 3.92}, "lowest_mixture_of_other_formulas": [{"formula": "YCo", "space_group": "R-3m", "share_of_atoms": 0.438, "formation_energy_eV_per_atom": -0.116, "structure_is_from": "the Materials Project"}, {"formula": "Y9Mg4Co", "space_group": "P6_3/mmc", "share_of_atoms": 0.438, "formation_energy_eV_per_atom": -0.093, "structure_is_from": "OQMD"}, {"formula": "Y", "share_of_atoms": 0.125}], "energy_above_that_mixture_meV_per_atom": 147}, "structure": {"cell": {"a": 3.924, "b": 7.192, "c": 14.911}, "sites": [["Y", "2a", 0, 0, 0], ["Y", "8l", 0, 0.2498, 0.3449], ["Mg", "2d", 0.5, 0, 0.5], ["Co", "4i", 0, 0, 0.1886]], "relaxed_in": "r²SCAN", "before_relaxation": {"source": "a calculated one from the Alexandria database", "space_group": "Immm", "cell": {"a": 3.94, "b": 7.202, "c": 14.762}, "sites": [["Y", "2a", 0, 0, 0], ["Y", "8l", 0, 0.2501, 0.3465], ["Mg", "2d", 0.5, 0, 0.5], ["Co", "4i", 0, 0, 0.1921]]}}, "notes_on_the_results": {"notes": ["The magnetic order is undecided, since the lowest states are too close to rank with confidence. DFT often gives a metal weak moments that the real one lacks, so this one's may not be real."]}, "run_times": {"relaxation_and_ground_state": ["The learned potential PET-OMat, first guess at the structure, which DFT may not use (8 atoms): 9 s on 4 vCPUs (AMD EPYC).", "r²SCAN single point, 6 runs (8 atoms): from 14 s (240 k-points, light settings) to 79 s (288 k-points, spin-polarised, light settings) on 4 vCPUs (Intel Xeon), summing to 5.1 min.", "r²SCAN single point, 13 runs (spin-polarised): from 11 s (8 atoms, 480 k-points, light settings) to 5.4 min (32 atoms, 120 k-points, light settings) on 16 vCPUs, summing to 15 min.", "r²SCAN relaxation, 2 runs (spin-polarised): 56 s (8 atoms, 192 k-points, 6 steps) and 2.4 min (16 atoms, 108 k-points, 5 steps) on 16 vCPUs (Intel Xeon).", "r²SCAN single point with band energies (16 atoms, 240 k-points, bands at 186 k-points, spin-polarised): 69 s on 16 vCPUs (AMD EPYC).", "Together these used 5.6 vCPU-hours."]}}